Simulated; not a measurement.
{"subject": "A step of wet etching: the Si–N bond of Si(CH₂SiH₃)(OH)₂–NHSiH₃, attacked in water by water, helped by NH₃, with 3 further water molecules", "context": "The cluster is a free molecule that stands for one site of SiCN, with no lattice to hold it. The etchant is met in ammonia and the SC-1 clean. Clusters and etchants are crossed systematically, so this needn't be a workable etch, and one step's rate isn't a film's etch rate.", "cluster_smiles": "O[Si:1](O)(C[SiH3])[NH:2][SiH3]", "etchant_smiles": "[OH2:3].N", "numbered_atoms": "1 is the centre, 2 leaves it, and 3 or an atom like it attacks. Protons on N, O, S and halogens are free to move, so the names are of the starting forms.", "total_charge": 0, "method": {"search": "A learned potential (OrbMol-v2), with a correction for the solvent that we fitted to DFT, searched at random for the complexes, intermediates and saddles, with protons passing directly or by way of the other molecules. It kept only paths on which the named etchant breaks the named bond, though a water may bind the centre too, and which leave the cluster's other bonds whole. So an attack by another of the molecules, on another bond or on a capping group may be faster. Most of that search ran on a quicker network that we taught to copy the potential, which then refined the lowest. All structures are closed shells, so no path by way of radicals, or of the solid's own electrons and holes, was searched.", "structures_and_vibrations": "B3LYP-D4 in PySCF, in a C-PCM continuum of water with SMD's radii (but at least 2 Å for metals), then converged the lowest candidates, followed each saddle downhill to both its ends by relaxations in short steps, and gave the vibrations, by differences of its forces. Its basis is def2-SVP on H to F, and def2-TZVP on heavier atoms without the main groups' f functions, with diffuse functions on N, chalcogens and halogens. Every structure, vibration and energy here is from DFT or beyond. ", "energies": "Final energies are single points by PySCF, in the def2-TZVPD basis with density fitting, in SMD's continuum of water at 25 °C, with SMD18's radii for Br and I and at least 2 Å for each metal. Elements past Kr have def2's scalar-relativistic core potentials, and there is no other relativity, no spin–orbit coupling and no counterpoise correction. The second continuum is C-PCM, with 1.2 times the van der Waals radii (1.32 Å for H, and at least 2.4 Å for metals) and no surface tensions. The values in a vacuum are on the same structures. There most ions with two or more negative charges don't bind their last electrons, which only the basis holds in. CCSD(T) is a composite estimate of its basis limit in a vacuum, with ωB97M-V's solvation energy added: Hartree–Fock in quadruple zeta, MP2's correlation extrapolated from triple and quadruple zeta (both by PySCF), and Psi4's DLPNO-CCSD(T) less its local MP2 in triple zeta, with its normal cut-offs, but for a tight one on pairs and looser ones on triples. The bases are jun-cc-pV(n+d)Z for H, B to F and Al to Cl, cc-pwCVnZ for the d block, and aug-cc-pwCVnZ less its highest diffuse shell for the heavier p block, with core potentials from Cu on. The d block's outer cores and the heavier p block's d shells are correlated, and other cores are frozen. On 14 small reactions of ours, the local approximation was 0.014 eV (0.6% of their mean size) from canonical CCSD(T) on average, and at most 0.04 eV (3%), and bound every complex a little too weakly.", "charges_and_bond_orders": "Charges, Wiberg's bond orders (both in intrinsic atomic orbitals) and frontier levels are ωB97M-V's in SMD. Atoms are numbered by their lines in that point's own structure, and angles are in degrees.", "free_energies": "A free energy adds to each method's energy the zero-point and thermal terms of a rigid rotor and harmonic oscillator, with Grimme's free-rotor entropy for soft modes, at 1 mol/L. Each state is the lowest arrangement that was found for it, with no symmetry number or entropy of conformers, so values are for one bond. Changes of conformer and of hydrogen bonds, the moves of protons away from an intermediate's centre or within the reactants' and products' complexes, and a metal's uptake of water are all taken to be fast.", "barriers_and_rates": "The barrier is the largest rise in free energy along the path, from the separate reactants, their complex, or any intermediate that is reached before that rise's top. B3LYP-D4, with estimated thermal terms, judges which minima off the path are so reached. But where such a minimum seemed deep enough to raise the barrier, and its way in lay within about 30 kJ/mol of that top, ωB97M-V at 25 °C settles it for all methods. Every method's barrier is along the path that is lowest by ωB97M-V, which needn't be its own lowest. Rates are Eyring's, with no tunnelling or recrossing. The continuum is that of pure water at 25 °C at every temperature, which is a rough stand-in for a hot or concentrated bath, and its own entropy is counted in the energy. Bringing molecules together costs a gas's entropy here, so a barrier from the separate reactants probably grows too fast with temperature, by roughly 15 kJ/mol in 100 K, and these rates give no reliable activation energy."}, "known_errors": "These calculations missed their check against measurements, in every method. On 31 measured rates of molecules in water, ωB97M-V's barriers are 13 kJ/mol (17%) off on average, which is over a hundredfold in rate. It orders 49 of 53 clearly different pairs of molecules' rates rightly, but its differences are about as far off as the measured ones are large. Against 19 etch rates of Si, Ge and their compounds, each taken as one site's barrier, it's 27 kJ/mol (30%) off, and orders only 16 of 21 clear pairs rightly, so it doesn't predict selectivities. Its 22 activation energies are 30 kJ/mol (51%) too low on average. No molecule tested an oxidation, fluoride's attack on Si, or any bond of Si or Ge but Si–O, and nothing tested HfO₂, ZrO₂, a low-k film or any III–V compound but AlN. For Si–N bonds, ωB97M-V's barriers are 38 kJ/mol (40%) too low on average against six etch rates of silicon nitride, and they wrongly make it faster than silica in dilute HF. Water's own path also runs in such a bath, so a barrier above water's doesn't mean that this etchant slows the step. In our own tests, three new searches in place of the one, with an earlier and less thorough way of following them up, moved 102 barriers by 4 kJ/mol (6%) on average, 13 of them by over 10, and by at most 26. Converging and vibrating the structures again in a triple-zeta basis on every atom moved 21 smaller cases' barriers by 1.2 kJ/mol (1.4%) on average, and by at most 4. The forces leave out the grid's response. Adding it, on a finer grid, moved 34 structures' free energies by 0.3 kJ/mol on average (0.4% of a typical barrier), and by at most 3.", "separate_reactants": {"about": "The zero of every level is the cluster alone at 1 mol/L, and the etchant together with its waters at 1 mol/L, each in the continuum.", "cluster": {"centre": "Si2", "centre's_charge": 1.8, "centre's_neighbours": [{"atoms": "Si2–N6", "group": "NH(Si), which leaves", "length_ang": 1.714, "bond_order": 0.77, "charge": -1.21, "hydrogen_bonds_accepted": 0}, {"atoms": "Si2–O1", "group": "OH", "length_ang": 1.656, "bond_order": 0.73, "charge": -0.91, "hydrogen_bonds_accepted": 0, "angle_from_the_leaving_atom": 102}, {"atoms": "Si2–O3", "group": "OH", "length_ang": 1.655, "bond_order": 0.76, "charge": -0.91, "hydrogen_bonds_accepted": 0, "angle_from_the_leaving_atom": 111}, {"atoms": "Si2–C4", "group": "CH₂(Si)", "length_ang": 1.851, "bond_order": 0.77, "charge": -1.14, "angle_from_the_leaving_atom": 115}], "highest_filled_eV": -9.756, "lowest_empty_eV": 0.785}, "etchant_with_its_waters": {"molecules": "NH₃ + 4 H₂O", "highest_filled_eV": -10.638, "imaginary_modes_counted_as_real_per_cm": ["34i"]}}, "mechanism": "associative: the centre takes a new group, and the bond breaks afterwards", "lowest_path_found": [{"point": "the reactants' complex", "molecules": "Si₃CH₁₀NO₂⁻ + NH₄⁺ + 4 H₂O", "free_energy_at_25_C_kJ_per_mol": {"ωB97M-V": 22.8, "PBE0-D3(BJ)": 11.6, "r²SCAN-D4": 9.4, "LC-ωPBE-D3(BJ)": 17.5, "ωB97M-V in C-PCM": 27.4}, "energy_without_thermal_terms_by_ωB97M-V_kJ_per_mol": -47.4, "centre": "Si2", "centre's_charge": 1.75, "centre's_neighbours": [{"atoms": "Si2–N6", "group": "NH(Si), which leaves", "length_ang": 1.738, "bond_order": 0.72, "charge": -1.2, "hydrogen_bonds_accepted": 0}, {"atoms": "Si2–O1", "group": "O", "length_ang": 1.612, "bond_order": 0.87, "charge": -1.03, "hydrogen_bonds_accepted": 3, "angle_from_the_leaving_atom": 107}, {"atoms": "Si2–O3", "group": "OH", "length_ang": 1.665, "bond_order": 0.74, "charge": -0.94, "hydrogen_bonds_accepted": 0, "angle_from_the_leaving_atom": 109}, {"atoms": "Si2–C4", "group": "CH₂(Si)", "length_ang": 1.868, "bond_order": 0.74, "charge": -1.12, "angle_from_the_leaving_atom": 111}]}, {"point": "saddle 1", "what": "Between the two ends of its descents, Si2–O11 forms and H31 moves from O11 to N9.", "unstable_mode_per_cm": "441i", "that_mode_mostly_changes": ["N9–H31", "O11–H31"], "free_energy_at_25_C_kJ_per_mol": {"ωB97M-V": 66.6, "PBE0-D3(BJ)": 63.6, "r²SCAN-D4": 56.3, "LC-ωPBE-D3(BJ)": 64.1, "ωB97M-V in C-PCM": 71.7}, "energy_without_thermal_terms_by_ωB97M-V_kJ_per_mol": -5.3, "centre": "Si2", "centre's_charge": 1.72, "centre's_neighbours": [{"atoms": "Si2–N6", "group": "NH(Si), which leaves", "length_ang": 1.754, "bond_order": 0.74, "charge": -1.16, "hydrogen_bonds_accepted": 1}, {"atoms": "Si2–O1", "group": "OH", "length_ang": 1.764, "bond_order": 0.57, "charge": -0.9, "hydrogen_bonds_accepted": 1, "angle_from_the_leaving_atom": 95}, {"atoms": "Si2–O3", "group": "OH", "length_ang": 1.697, "bond_order": 0.68, "charge": -0.88, "hydrogen_bonds_accepted": 1, "angle_from_the_leaving_atom": 121}, {"atoms": "Si2–C4", "group": "CH₂(Si)", "length_ang": 1.878, "bond_order": 0.75, "charge": -1.1, "angle_from_the_leaving_atom": 119}, {"atoms": "Si2–O11", "group": "OH₂", "length_ang": 1.963, "bond_order": 0.36, "charge": -0.75, "hydrogen_bonds_accepted": 0, "angle_from_the_leaving_atom": 85}], "other_changing_bonds": [{"atoms": "N9–H31", "length_ang": 1.37, "bond_order": 0.37}, {"atoms": "O11–H31", "length_ang": 1.144, "bond_order": 0.49}], "other_imaginary_modes_counted_as_real_per_cm": ["16i"]}, {"point": "intermediate 1", "what": "an adduct", "molecules": "Si₃CH₁₂NO₃⁻ + NH₄⁺ + 3 H₂O", "free_energy_at_25_C_kJ_per_mol": {"ωB97M-V": 61.1, "PBE0-D3(BJ)": 58.8, "r²SCAN-D4": 53.2, "LC-ωPBE-D3(BJ)": 60.1, "ωB97M-V in C-PCM": 64.8}, "energy_without_thermal_terms_by_ωB97M-V_kJ_per_mol": -28.0, "centre": "Si2", "centre's_charge": 1.71, "centre's_neighbours": [{"atoms": "Si2–N6", "group": "NH(Si), which leaves", "length_ang": 1.768, "bond_order": 0.71, "charge": -1.16, "hydrogen_bonds_accepted": 1}, {"atoms": "Si2–O1", "group": "OH", "length_ang": 1.796, "bond_order": 0.53, "charge": -0.9, "hydrogen_bonds_accepted": 1, "angle_from_the_leaving_atom": 88}, {"atoms": "Si2–O3", "group": "OH", "length_ang": 1.717, "bond_order": 0.66, "charge": -0.87, "hydrogen_bonds_accepted": 1, "angle_from_the_leaving_atom": 121}, {"atoms": "Si2–C4", "group": "CH₂(Si)", "length_ang": 1.896, "bond_order": 0.73, "charge": -1.1, "angle_from_the_leaving_atom": 123}, {"atoms": "Si2–O12", "group": "OH", "length_ang": 1.831, "bond_order": 0.5, "charge": -0.88, "hydrogen_bonds_accepted": 1, "angle_from_the_leaving_atom": 86}]}, {"point": "saddle 2", "what": "Between the two ends of its descents, H27 moves from N9 to N6.", "unstable_mode_per_cm": "1073i", "that_mode_mostly_changes": ["N6–H27", "N9–H27"], "free_energy_at_25_C_kJ_per_mol": {"ωB97M-V": 76.3, "PBE0-D3(BJ)": 67.8, "r²SCAN-D4": 60.1, "LC-ωPBE-D3(BJ)": 72.1, "ωB97M-V in C-PCM": 78.1}, "energy_without_thermal_terms_by_ωB97M-V_kJ_per_mol": 4.8, "centre": "Si2", "centre's_charge": 1.73, "centre's_neighbours": [{"atoms": "Si2–N6", "group": "NH(Si), which leaves", "length_ang": 1.927, "bond_order": 0.49, "charge": -1.07, "hydrogen_bonds_accepted": 1}, {"atoms": "Si2–O1", "group": "OH", "length_ang": 1.697, "bond_order": 0.69, "charge": -0.92, "hydrogen_bonds_accepted": 0, "angle_from_the_leaving_atom": 87}, {"atoms": "Si2–O3", "group": "OH", "length_ang": 1.81, "bond_order": 0.54, "charge": -0.9, "hydrogen_bonds_accepted": 1, "angle_from_the_leaving_atom": 172}, {"atoms": "Si2–C4", "group": "CH₂(Si)", "length_ang": 1.895, "bond_order": 0.73, "charge": -1.1, "angle_from_the_leaving_atom": 94}, {"atoms": "Si2–O11", "group": "OH", "length_ang": 1.703, "bond_order": 0.66, "charge": -0.87, "hydrogen_bonds_accepted": 1, "angle_from_the_leaving_atom": 86}], "other_changing_bonds": [{"atoms": "N6–H27", "length_ang": 1.347, "bond_order": 0.39}, {"atoms": "N9–H27", "length_ang": 1.265, "bond_order": 0.47}]}, {"point": "intermediate 2", "what": "an adduct", "molecules": "Si₃CH₁₃NO₃ + NH₃ + 3 H₂O", "free_energy_at_25_C_kJ_per_mol": {"ωB97M-V": 35.8, "PBE0-D3(BJ)": 38.4, "r²SCAN-D4": 31.8, "LC-ωPBE-D3(BJ)": 35.6, "ωB97M-V in C-PCM": 45.6}, "energy_without_thermal_terms_by_ωB97M-V_kJ_per_mol": -36.1, "centre": "Si2", "centre's_charge": 1.75, "centre's_neighbours": [{"atoms": "Si2–N6", "group": "NH₂(Si), which leaves", "length_ang": 2.171, "bond_order": 0.31, "charge": -0.94, "hydrogen_bonds_accepted": 0}, {"atoms": "Si2–O1", "group": "OH", "length_ang": 1.744, "bond_order": 0.6, "charge": -0.9, "hydrogen_bonds_accepted": 1, "angle_from_the_leaving_atom": 171}, {"atoms": "Si2–O3", "group": "OH", "length_ang": 1.689, "bond_order": 0.68, "charge": -0.86, "hydrogen_bonds_accepted": 1, "angle_from_the_leaving_atom": 81}, {"atoms": "Si2–C4", "group": "CH₂(Si)", "length_ang": 1.876, "bond_order": 0.76, "charge": -1.1, "angle_from_the_leaving_atom": 89}, {"atoms": "Si2–O12", "group": "OH", "length_ang": 1.664, "bond_order": 0.73, "charge": -0.91, "hydrogen_bonds_accepted": 1, "angle_from_the_leaving_atom": 83}]}, {"point": "saddle 3", "what": "Between the two ends of its descents, Si2–N6 breaks.", "unstable_mode_per_cm": "111i", "that_mode_mostly_changes": ["Si2–N6"], "free_energy_at_25_C_kJ_per_mol": {"ωB97M-V": 34.4, "PBE0-D3(BJ)": 37.5, "r²SCAN-D4": 31.0, "LC-ωPBE-D3(BJ)": 36.4, "ωB97M-V in C-PCM": 41.6}, "energy_without_thermal_terms_by_ωB97M-V_kJ_per_mol": -33.5, "note": "By ωB97M-V, with the thermal terms, it lies under a neighbouring minimum, and so is no barrier from that side.", "centre": "Si2", "centre's_charge": 1.77, "centre's_neighbours": [{"atoms": "Si2–N6", "group": "NH₂(Si), which leaves", "length_ang": 2.386, "bond_order": 0.22, "charge": -0.96, "hydrogen_bonds_accepted": 0}, {"atoms": "Si2–O1", "group": "OH", "length_ang": 1.719, "bond_order": 0.63, "charge": -0.89, "hydrogen_bonds_accepted": 1, "angle_from_the_leaving_atom": 172}, {"atoms": "Si2–O3", "group": "OH", "length_ang": 1.678, "bond_order": 0.69, "charge": -0.86, "hydrogen_bonds_accepted": 1, "angle_from_the_leaving_atom": 79}, {"atoms": "Si2–C4", "group": "CH₂(Si)", "length_ang": 1.867, "bond_order": 0.77, "charge": -1.11, "angle_from_the_leaving_atom": 85}, {"atoms": "Si2–O12", "group": "OH", "length_ang": 1.652, "bond_order": 0.75, "charge": -0.91, "hydrogen_bonds_accepted": 1, "angle_from_the_leaving_atom": 80}], "other_imaginary_modes_counted_as_real_per_cm": ["29i"]}, {"point": "the products' complex", "molecules": "Si₂CH₈O₃ + SiH₅N + NH₃ + 3 H₂O", "free_energy_at_25_C_kJ_per_mol": {"ωB97M-V": -14.3, "PBE0-D3(BJ)": -22.0, "r²SCAN-D4": -26.9, "LC-ωPBE-D3(BJ)": -14.1, "ωB97M-V in C-PCM": -14.2}, "energy_without_thermal_terms_by_ωB97M-V_kJ_per_mol": -79.9, "centre": "Si2", "centre's_charge": 1.82, "centre's_neighbours": [{"atoms": "Si2–N6", "group": "NH₂(Si), which leaves", "length_ang": 3.759, "bond_order": 0, "charge": -1.0, "hydrogen_bonds_accepted": 1}, {"atoms": "Si2–O1", "group": "OH", "length_ang": 1.644, "bond_order": 0.75, "charge": -0.93, "hydrogen_bonds_accepted": 1}, {"atoms": "Si2–O3", "group": "OH", "length_ang": 1.639, "bond_order": 0.79, "charge": -0.94, "hydrogen_bonds_accepted": 0}, {"atoms": "Si2–C4", "group": "CH₂(Si)", "length_ang": 1.854, "bond_order": 0.77, "charge": -1.13}, {"atoms": "Si2–O11", "group": "OH", "length_ang": 1.656, "bond_order": 0.73, "charge": -0.91, "hydrogen_bonds_accepted": 1}]}], "barrier": {"at_25_C_kJ_per_mol": {"ωB97M-V": 76.3, "PBE0-D3(BJ)": 67.8, "r²SCAN-D4": 60.1, "LC-ωPBE-D3(BJ)": 72.1, "ωB97M-V in C-PCM": 78.1}, "range_over_the_methods_kJ_per_mol": 18.0, "that_range_as_percent_of_ωB97M-V's_barrier": 24, "by_ωB97M-V_it_runs": "from the separate reactants to saddle 2", "its_parts_by_ωB97M-V_kJ_per_mol": {"energy_in_a_vacuum": -32.4, "the_continuum": 37.2, "zero_point_energy": 9.1, "thermal_enthalpy": -5.8, "minus_T_times_entropy": 68.2}, "the_same_rise_by_the_structures'_B3LYP-D4_kJ_per_mol": 83.1}, "rates": [{"celsius": 25, "barrier_by_ωB97M-V_kJ_per_mol": 76.3, "log10_of_the_rate_per_second_with_1_mol_per_L_of_etchant": {"ωB97M-V": -0.6, "PBE0-D3(BJ)": 0.9, "r²SCAN-D4": 2.3, "LC-ωPBE-D3(BJ)": 0.2, "ωB97M-V in C-PCM": -0.9}, "log10_of_the_dilute_rate_constant_from_the_separate_reactants_by_ωB97M-V_L_per_mol_s": -0.6}, {"celsius": 80, "barrier_by_ωB97M-V_kJ_per_mol": 88.7, "log10_of_the_rate_per_second_with_1_mol_per_L_of_etchant": {"ωB97M-V": -0.3, "PBE0-D3(BJ)": 1.0, "r²SCAN-D4": 2.1, "LC-ωPBE-D3(BJ)": 0.4, "ωB97M-V in C-PCM": -0.5}}], "another_path": {"mechanism": "associative: the centre takes a new group, and the bond breaks afterwards", "points": ["the reactants' complex", {"point": "saddle 4", "what": "Between the two ends of its descents, Si2–O11 forms.", "unstable_mode_per_cm": "97i", "that_mode_mostly_changes": ["Si2–O11"], "free_energy_at_25_C_kJ_per_mol": {"ωB97M-V": 84.6, "PBE0-D3(BJ)": 85.9, "r²SCAN-D4": 77.6, "LC-ωPBE-D3(BJ)": 84.4, "ωB97M-V in C-PCM": 91.6}, "energy_without_thermal_terms_by_ωB97M-V_kJ_per_mol": 14.7, "centre": "Si2", "centre's_charge": 1.72, "centre's_neighbours": [{"atoms": "Si2–N6", "group": "NH₂(Si), which leaves", "length_ang": 1.962, "bond_order": 0.44, "charge": -0.93, "hydrogen_bonds_accepted": 0}, {"atoms": "Si2–O1", "group": "O", "length_ang": 1.595, "bond_order": 0.94, "charge": -1.02, "hydrogen_bonds_accepted": 3, "angle_from_the_leaving_atom": 97}, {"atoms": "Si2–O3", "group": "OH", "length_ang": 1.669, "bond_order": 0.71, "charge": -0.9, "hydrogen_bonds_accepted": 0, "angle_from_the_leaving_atom": 88}, {"atoms": "Si2–C4", "group": "CH₂(Si)", "length_ang": 1.864, "bond_order": 0.77, "charge": -1.11, "angle_from_the_leaving_atom": 96}, {"atoms": "Si2–O11", "group": "OH₂", "length_ang": 2.245, "bond_order": 0.24, "charge": -0.76, "hydrogen_bonds_accepted": 0, "angle_from_the_leaving_atom": 170}]}, {"point": "intermediate 3", "what": "an adduct", "molecules": "Si₃CH₁₃NO₃ + NH₃ + 3 H₂O", "free_energy_at_25_C_kJ_per_mol": {"ωB97M-V": 81.6, "PBE0-D3(BJ)": 76.8, "r²SCAN-D4": 69.1, "LC-ωPBE-D3(BJ)": 79.9, "ωB97M-V in C-PCM": 85.0}, "energy_without_thermal_terms_by_ωB97M-V_kJ_per_mol": 10.0, "centre": "Si2", "centre's_charge": 1.71, "centre's_neighbours": [{"atoms": "Si2–N6", "group": "NH₂(Si), which leaves", "length_ang": 2.083, "bond_order": 0.35, "charge": -0.94, "hydrogen_bonds_accepted": 0}, {"atoms": "Si2–O1", "group": "O", "length_ang": 1.601, "bond_order": 0.92, "charge": -1.05, "hydrogen_bonds_accepted": 2, "angle_from_the_leaving_atom": 90}, {"atoms": "Si2–O3", "group": "OH", "length_ang": 1.684, "bond_order": 0.7, "charge": -0.91, "hydrogen_bonds_accepted": 0, "angle_from_the_leaving_atom": 84}, {"atoms": "Si2–C4", "group": "CH₂(Si)", "length_ang": 1.877, "bond_order": 0.75, "charge": -1.11, "angle_from_the_leaving_atom": 91}, {"atoms": "Si2–O11", "group": "OH₂", "length_ang": 1.938, "bond_order": 0.4, "charge": -0.74, "hydrogen_bonds_accepted": 0, "angle_from_the_leaving_atom": 172}]}, {"point": "saddle 5", "what": "Between the two ends of its descents, Si2–N6 breaks and H32 moves from O11 to N9.", "unstable_mode_per_cm": "459i", "that_mode_mostly_changes": ["N9–H32", "O11–H32"], "free_energy_at_25_C_kJ_per_mol": {"ωB97M-V": 74.7, "PBE0-D3(BJ)": 69.5, "r²SCAN-D4": 60.2, "LC-ωPBE-D3(BJ)": 69.0, "ωB97M-V in C-PCM": 87.1}, "energy_without_thermal_terms_by_ωB97M-V_kJ_per_mol": 10.2, "note": "By ωB97M-V, with the thermal terms, it lies under a neighbouring minimum, and so is no barrier from that side.", "centre": "Si2", "centre's_charge": 1.72, "centre's_neighbours": [{"atoms": "Si2–N6", "group": "NH₂(Si), which leaves", "length_ang": 2.12, "bond_order": 0.33, "charge": -0.94, "hydrogen_bonds_accepted": 0}, {"atoms": "Si2–O1", "group": "O", "length_ang": 1.61, "bond_order": 0.89, "charge": -1.03, "hydrogen_bonds_accepted": 3, "angle_from_the_leaving_atom": 90}, {"atoms": "Si2–O3", "group": "OH", "length_ang": 1.683, "bond_order": 0.69, "charge": -0.91, "hydrogen_bonds_accepted": 0, "angle_from_the_leaving_atom": 83}, {"atoms": "Si2–C4", "group": "CH₂(Si)", "length_ang": 1.88, "bond_order": 0.75, "charge": -1.11, "angle_from_the_leaving_atom": 90}, {"atoms": "Si2–O11", "group": "OH₂", "length_ang": 1.883, "bond_order": 0.44, "charge": -0.77, "hydrogen_bonds_accepted": 0, "angle_from_the_leaving_atom": 172}], "other_changing_bonds": [{"atoms": "N9–H32", "length_ang": 1.378, "bond_order": 0.36}, {"atoms": "O11–H32", "length_ang": 1.142, "bond_order": 0.49}]}, "the products' complex"], "barrier_at_25_C_kJ_per_mol": {"ωB97M-V": 84.6, "PBE0-D3(BJ)": 85.9, "r²SCAN-D4": 77.6, "LC-ωPBE-D3(BJ)": 84.4, "ωB97M-V in C-PCM": 91.6}}, "net_reaction": {"about": "That bond's reaction with the neutral reagent, between separate molecules in the continuum with no explicit water, each at 1 mol/L but for water, which is pure. Against eight measured equilibria, ωB97M-V's net reactions are 28 kJ/mol (109%) too favourable for the four in which HF replaces a borate's OH, and 6 (47%) off on average for the rest.", "smiles": "O + O[Si](O)(C[SiH3])N[SiH3] >> N[SiH3] + O[Si](O)(O)C[SiH3]", "free_energy_at_25_C_kJ_per_mol": {"ωB97M-V": -37.4, "PBE0-D3(BJ)": -34.0, "r²SCAN-D4": -40.1, "LC-ωPBE-D3(BJ)": -32.0, "CCSD(T)": -36.2, "ωB97M-V in C-PCM": -41.6}, "energy_without_thermal_terms_by_ωB97M-V_kJ_per_mol": -22.0}, "other_saddles_or_held_points": {"about": "These are the structures' own B3LYP-D4 energies, with no thermal terms, above the reactants' complex. None is on the paths above.", "list": [{"between": ["the reactants' complex", "the products' complex"], "is_a_saddle": true, "energy_kJ_per_mol": 80.1, "changing_bonds_ang": ["Si–N 2.09", "Si–O 1.89", "N–H 1.33", "O–H 1.17"]}, {"between": ["the products' complex", "intermediate 1"], "is_a_saddle": true, "energy_kJ_per_mol": 80.6, "changing_bonds_ang": ["Si–N 1.97", "N–H 1.33", "N–H 1.28"]}]}, "starts_in_the_search": 10239, "series": ["Si(OH)₂R–NHSiH₃, in which what changes is the group R on the centre", "Si(CH₂SiH₃)(OH)₂–NHSiH₃ with each etchant"], "structures_ang": {"the separate cluster": ["O 1.724 0.617 -0.516", "Si 0.727 -0.699 -0.399", "O 1.477 -2.098 -0.866", "C -0.741 -0.536 -1.515", "Si -1.819 0.973 -1.259", "N 0.370 -0.731 1.277", "Si 0.544 0.531 2.450", "H 1.904 0.996 -1.389", "H 2.237 -2.396 -0.343", "H -1.373 -1.432 -1.381", "H -0.397 -0.545 -2.565", "H -2.964 0.970 -2.208", "H -1.047 2.224 -1.479", "H -2.369 1.009 0.122", "H -0.027 -1.601 1.632", "H 0.018 1.818 1.931", "H -0.223 0.139 3.658", "H 1.958 0.762 2.850"], "the reactants' complex": ["O -0.067 -0.483 -0.215", "Si 0.033 0.738 -1.263", "O -0.115 0.237 -2.845", "C 1.684 1.610 -1.207", "Si 2.277 2.101 0.494", "N -1.258 1.840 -0.892", "Si -2.398 1.732 0.394", "O -2.029 -2.190 -0.586", "N 0.024 -0.583 2.432", "O 1.988 -2.154 -0.183", "O 2.354 -2.244 2.513", "O -2.366 -1.355 -3.169", "H 0.164 0.333 2.868", "H -0.927 -0.289 -3.041", "H 2.451 0.957 -1.661", "H 1.629 2.520 -1.831", "H 2.544 0.906 1.338", "H 1.269 2.933 1.204", "H 3.539 2.889 0.430", "H -1.369 2.645 -1.509", "H -1.750 1.707 1.733", "H -3.285 2.922 0.331", "H -3.252 0.514 0.321", "H -2.764 -1.873 -0.040", "H -1.279 -1.538 -0.411", "H -0.046 -0.480 1.360", "H 0.835 -1.201 2.646", "H -0.835 -0.998 2.805", "H 1.217 -1.508 -0.236", "H 2.717 -1.714 -0.645", "H 2.245 -3.160 2.810", "H 2.298 -2.283 1.522", "H -2.351 -1.704 -2.240", "H -3.176 -0.826 -3.227"], "saddle 1": ["O -0.134 -0.367 2.278", "Si -0.149 0.088 0.574", "O -1.034 -1.313 0.210", "C -1.068 1.714 0.764", "Si -2.926 1.564 0.657", "N 1.596 0.123 0.400", "Si 2.476 0.834 -0.915", "O 0.844 -2.844 2.814", "N -1.170 2.178 -2.770", "O 2.316 -2.752 0.438", "O -0.178 0.338 -1.373", "O 0.210 -3.260 -1.374", "H 0.205 0.309 2.881", "H -1.254 -1.826 1.002", "H -0.836 2.144 1.753", "H -0.738 2.448 0.011", "H -3.450 0.629 1.687", "H -3.594 2.878 0.871", "H -3.361 1.062 -0.674", "H 2.098 0.130 1.288", "H 1.992 2.176 -1.332", "H 3.872 1.009 -0.424", "H 2.545 -0.033 -2.117", "H 1.871 -2.930 1.299", "H 0.501 -1.918 2.690", "H -0.797 2.142 -3.723", "H -2.189 2.111 -2.838", "H -0.950 3.102 -2.391", "H 2.142 -1.792 0.315", "H 1.368 -2.813 3.628", "H -0.646 1.179 -1.993", "H -0.233 -0.479 -1.892", "H -0.354 -2.599 -0.916", "H 1.026 -3.231 -0.829"], "intermediate 1": ["O 1.738 -0.915 0.452", "Si -0.032 -0.867 0.153", "O 0.279 -1.012 -1.530", "C -0.350 -2.502 1.059", "Si -0.370 -2.386 2.919", "N -0.066 0.709 0.953", "Si -1.483 1.457 1.610", "O -2.440 1.078 -2.203", "N 0.045 2.306 -1.615", "O 2.096 0.656 -2.743", "O 3.329 1.089 -0.281", "O -1.804 -0.566 -0.197", "H 2.152 -1.712 0.092", "H -0.535 -1.004 -2.053", "H 0.457 -3.210 0.799", "H -1.300 -2.972 0.750", "H -1.545 -1.622 3.413", "H -0.437 -3.735 3.551", "H 0.850 -1.720 3.450", "H 0.807 0.987 1.400", "H -0.991 2.498 2.561", "H -2.292 2.175 0.592", "H -2.388 0.572 2.380", "H -2.452 0.550 -3.015", "H -2.261 0.423 -1.467", "H 0.813 1.891 -2.184", "H -0.879 1.987 -1.986", "H 0.105 3.328 -1.611", "H 2.695 0.852 -1.987", "H 1.499 -0.041 -2.375", "H 4.240 0.803 -0.116", "H 2.753 0.334 0.041", "H 0.130 1.926 -0.649", "H -2.362 -1.354 -0.166"], "saddle 2": ["O -0.906 0.718 -0.854", "Si 0.676 0.459 -0.296", "O 0.713 2.070 0.528", "C 2.084 0.892 -1.488", "Si 1.487 1.463 -3.162", "N 0.502 -1.345 -0.952", "Si 1.658 -2.559 -0.445", "O -1.184 -1.425 2.596", "N -1.846 -2.208 -0.205", "O -1.254 2.802 2.157", "O 0.970 -0.254 1.222", "O -2.966 0.697 2.373", "H -1.226 1.607 -0.648", "H 0.912 2.814 -0.056", "H 2.721 1.692 -1.076", "H 2.737 0.021 -1.662", "H 0.657 0.420 -3.824", "H 2.621 1.770 -4.078", "H 0.662 2.696 -3.052", "H 0.429 -1.325 -1.973", "H 3.014 -2.016 -0.184", "H 1.168 -3.232 0.781", "H 1.778 -3.583 -1.518", "H -0.398 -1.060 2.132", "H -2.007 -3.190 -0.439", "H -2.602 -1.649 -0.607", "H -0.717 -1.792 -0.595", "H -1.862 -2.098 0.820", "H -0.841 3.026 3.005", "H -0.496 2.530 1.559", "H 1.236 0.398 1.887", "H -1.832 -0.683 2.586", "H -3.527 0.859 3.145", "H -2.363 1.484 2.323"], "intermediate 2": ["O -1.887 0.493 -0.581", "Si -0.573 -0.309 0.240", "O -0.521 -1.513 -0.942", "C -1.416 -0.615 1.887", "Si -1.168 0.784 3.105", "N 1.144 -1.424 0.960", "Si 1.045 -3.204 0.919", "O -1.065 1.261 -3.103", "N -0.252 3.432 -0.477", "O 1.572 -1.607 -2.764", "O 2.692 0.671 -1.541", "O 0.530 0.935 0.185", "H -2.285 1.243 -0.117", "H 0.813 -1.612 -2.136", "H -2.500 -0.718 1.718", "H -1.081 -1.541 2.380", "H 0.259 0.896 3.507", "H -1.583 2.085 2.516", "H -1.969 0.572 4.341", "H 1.352 -1.072 1.900", "H 1.965 -3.764 1.940", "H -0.335 -3.621 1.239", "H 1.455 -3.664 -0.422", "H -1.374 1.015 -2.198", "H -0.102 1.321 -3.020", "H -1.268 3.532 -0.535", "H 0.074 4.125 0.201", "H 0.122 3.713 -1.387", "H 1.958 0.815 -0.901", "H 1.179 -1.392 -3.624", "H 1.926 -1.098 0.382", "H 2.391 -0.114 -2.049", "H 0.187 1.854 -0.082", "H -1.282 -1.480 -1.543"], "saddle 3": ["O -1.977 0.576 -0.602", "Si -0.682 -0.220 0.200", "O -0.547 -1.426 -0.959", "C -1.461 -0.608 1.851", "Si -1.113 0.679 3.165", "N 1.198 -1.443 1.014", "Si 1.093 -3.200 0.924", "O -1.338 1.245 -3.214", "N -0.207 3.419 -0.653", "O 1.625 -1.475 -2.693", "O 2.851 0.541 -1.153", "O 0.466 0.969 0.189", "H -2.390 1.316 -0.135", "H 0.842 -1.487 -2.096", "H -2.555 -0.655 1.714", "H -1.148 -1.586 2.248", "H 0.330 0.704 3.519", "H -1.498 2.036 2.696", "H -1.880 0.394 4.408", "H 1.356 -1.091 1.962", "H 2.022 -3.843 1.890", "H -0.284 -3.627 1.261", "H 1.453 -3.623 -0.445", "H -1.580 1.038 -2.281", "H -0.371 1.192 -3.227", "H -1.129 3.709 -0.317", "H 0.455 4.138 -0.351", "H -0.244 3.459 -1.674", "H 2.034 0.771 -0.653", "H 1.287 -1.143 -3.538", "H 1.968 -1.074 0.448", "H 2.536 -0.150 -1.776", "H 0.173 1.892 -0.139", "H -1.288 -1.429 -1.585"], "the products' complex": ["O -0.678 0.075 -1.096", "Si 0.415 -0.928 -0.388", "O 0.193 -2.448 -0.959", "C 2.150 -0.393 -0.762", "Si 2.601 -0.130 -2.560", "N -0.254 1.470 2.428", "Si 1.253 2.340 2.596", "O -1.803 -2.677 2.191", "N -0.228 2.683 -1.135", "O -2.343 -3.303 -0.470", "O 0.138 -0.978 1.244", "O -3.241 -0.814 -1.353", "H -0.510 1.094 -1.103", "H -0.710 -2.846 -0.833", "H 2.334 0.557 -0.230", "H 2.845 -1.135 -0.330", "H 2.372 -1.361 -3.362", "H 4.034 0.243 -2.699", "H 1.789 0.963 -3.156", "H -0.726 1.246 3.308", "H 2.149 1.516 3.442", "H 1.827 2.499 1.240", "H 1.115 3.685 3.216", "H -1.066 -2.080 1.912", "H -0.763 3.198 -0.431", "H -0.458 3.097 -2.042", "H -0.944 1.907 1.812", "H 0.759 2.884 -0.960", "H -2.273 -3.173 0.504", "H -2.784 -2.484 -0.797", "H -0.003 -0.092 1.700", "H -1.374 -3.394 2.682", "H -3.485 -0.794 -2.291", "H -2.330 -0.427 -1.314"], "saddle 4": ["O 0.288 -1.214 0.465", "Si 0.006 0.355 0.424", "O -1.051 1.059 1.508", "C 0.526 1.380 -1.044", "Si -0.202 3.101 -1.120", "N 1.478 0.902 1.599", "Si 1.272 0.545 3.364", "O 0.855 -2.370 -1.887", "N -1.713 -0.319 -3.362", "O 2.425 -2.197 1.664", "O -1.902 -0.057 -0.685", "O -1.925 -2.637 0.506", "H 2.330 0.448 1.248", "H -1.980 1.028 1.239", "H 0.260 0.856 -1.974", "H 1.625 1.479 -1.042", "H 0.177 3.887 0.085", "H -1.685 3.062 -1.195", "H 0.295 3.837 -2.313", "H 1.649 1.910 1.484", "H 2.621 0.342 3.934", "H 0.444 -0.661 3.522", "H 0.633 1.735 3.959", "H 1.591 -2.970 -1.698", "H 0.653 -1.936 -1.011", "H -0.895 -0.878 -3.618", "H -2.527 -0.783 -3.772", "H -1.617 0.581 -3.840", "H 2.110 -2.713 2.420", "H 1.593 -1.857 1.218", "H -2.189 -0.938 -0.367", "H -1.825 -0.155 -1.697", "H -1.036 -2.174 0.579", "H -2.282 -2.649 1.406"], "intermediate 3": ["O 0.706 -0.720 0.727", "Si -0.187 0.572 0.417", "O -1.364 1.094 1.502", "C 0.141 1.641 -1.091", "Si -0.980 3.128 -1.250", "N 1.094 1.742 1.570", "Si 2.775 1.132 1.522", "O 2.081 -1.943 -1.141", "N -0.628 -1.646 -2.622", "O -0.265 -2.672 2.105", "O -1.577 -0.366 -0.554", "O -2.674 -2.311 0.950", "H 1.034 2.737 1.325", "H -2.270 0.832 1.286", "H 0.020 1.039 -2.006", "H 1.181 2.007 -1.090", "H -0.686 3.899 -2.489", "H -0.801 4.054 -0.099", "H -2.412 2.733 -1.297", "H 0.724 1.687 2.525", "H 3.656 2.230 1.997", "H 3.145 0.809 0.132", "H 2.911 -0.013 2.441", "H 1.554 -1.474 -0.418", "H 2.263 -2.825 -0.786", "H -1.110 -2.526 -2.820", "H -0.603 -1.115 -3.495", "H 0.340 -1.873 -2.366", "H 0.180 -3.481 1.811", "H 0.154 -1.915 1.562", "H -2.037 -1.064 -0.008", "H -1.224 -0.873 -1.408", "H -1.841 -2.530 1.450", "H -3.298 -1.988 1.617"], "saddle 5": ["O 0.330 -1.427 0.356", "Si 0.022 0.140 0.154", "O -0.400 1.165 1.420", "C 0.376 0.978 -1.491", "Si 0.312 2.845 -1.471", "N 1.993 0.591 0.789", "Si 2.504 -0.314 2.241", "O 2.313 -2.512 -1.019", "N -3.302 1.488 -1.423", "O -0.609 -2.707 2.488", "O -1.807 -0.131 -0.203", "O -1.478 -2.814 -0.963", "H 2.619 0.369 0.007", "H -1.352 1.194 1.592", "H -0.345 0.624 -2.246", "H 1.378 0.692 -1.852", "H 0.597 3.413 -2.817", "H 1.320 3.403 -0.530", "H -1.022 3.347 -1.051", "H 2.077 1.603 0.929", "H 3.020 -1.628 1.812", "H 1.367 -0.453 3.170", "H 3.588 0.446 2.913", "H 3.033 -2.664 -0.390", "H 1.582 -2.094 -0.472", "H -2.993 1.655 -2.384", "H -4.261 1.134 -1.468", "H -3.332 2.396 -0.952", "H -0.227 -2.276 3.266", "H -0.240 -2.196 1.709", "H -1.976 -1.033 -0.554", "H -2.471 0.608 -0.765", "H -0.717 -2.409 -0.443", "H -1.899 -3.436 -0.352"]}, "run_times": ["search by a learned potential (OrbMol-v2) plus a model of solvation (34 atoms): 1,140 s on 32 vCPUs (AMD EPYC).", "convergence of saddles, with the descents to their ends, by B3LYP-D4 in C-PCM water, in PySCF, 7 runs (34 atoms): 665 to 1,494 s each on 16 vCPUs (AMD EPYC, Intel Xeon).", "relaxation of the lowest candidates by B3LYP-D4 in C-PCM water, in PySCF, 5 runs (34 atoms): 348 to 731 s each on 16 vCPUs (AMD EPYC, Intel Xeon).", "vibrations by B3LYP-D4 in C-PCM water, in PySCF, 10 runs (34 atoms): 764 to 1,285 s each on 32 vCPUs (AMD EPYC, Intel Xeon).", "def2-TZVPD single points in PySCF, in four functionals in SMD water, and in ωB97M-V also in C-PCM and a vacuum, 12 runs (34 atoms): 663 to 1,089 s each on 8 vCPUs (AMD EPYC, Intel Xeon).", "search by a learned potential (OrbMol-v2) plus a model of solvation, 3 runs (14 to 18 atoms): 36 to 433 s each on 16 vCPUs (AMD EPYC).", "relaxation of the lowest candidates by B3LYP-D4 in C-PCM water, in PySCF (18 atoms): 223 s on 8 vCPUs (AMD EPYC).", "vibrations by B3LYP-D4 in C-PCM water, in PySCF (18 atoms): 230 s on 16 vCPUs (Intel Xeon).", "relaxation of the lowest candidates by B3LYP-D4 in C-PCM water, in PySCF, 4 runs (3 to 16 atoms): 17 to 429 s each on 4 vCPUs (AMD EPYC).", "vibrations by B3LYP-D4 in C-PCM water, in PySCF, 4 runs (3 to 16 atoms): 7 to 440 s each on 4 vCPUs (AMD EPYC).", "search by a learned potential (OrbMol-v2) plus a model of solvation, 2 runs (3 to 7 atoms): 10 to 22 s each on 4 vCPUs (AMD EPYC).", "def2-TZVPD single points in PySCF, in four functionals in SMD water, and in ωB97M-V also in C-PCM and a vacuum, 5 runs (3 to 18 atoms): 18 to 272 s each on 4 vCPUs (AMD EPYC, Intel Xeon)."]}